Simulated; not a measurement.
{"formula": "Mo3RuB3", "space_group": "Cmcm", "property": "plasma frequency and Fermi velocity", "method": {"name": "r²SCAN", "program": "The DFT code and BoltzTraP2 26.3.1", "known_error": "In our tests on 28 metals, its plasma frequencies missed the measured ones by 13% in the median and were mostly too high, most of all in the magnets Fe and FeSn, at 1.7 and 2.6 times the measured."}, "notes": ["BoltzTraP2 interpolated the bands from 15444 irreducible k-points. The sums over the Fermi surface are at 300 K, without spin–orbit coupling. The plasma frequency is Drude's, unscreened. All electrons are taken to have one mean free path λ, which isn't calculated. Correlations that make electrons heavier are left out.", "These are the figures of the magnetic order that is given, and can change much with that order."], "caution": "The crystal's structure or ground state is in some doubt; see the notes after the results.", "structure": {"cell": {"a": 3.121, "b": 8.717, "c": 11.223}, "sites": [["Mo", "4c", 0, -0.0009, 0.25], ["Mo", "8f", 0, 0.2867, 0.6139], ["Ru", "4a", 0, 0, 0], ["B", "4c", 0, 0.2909, 0.25], ["B", "8f", 0, 0.4057, 0.1137]], "relaxed_in": "r²SCAN", "starting_structure": "a calculated one, made by putting other elements into a structure from the Materials Project or the Crystallography Open Database and relaxing it with the learned potential PET-OMat"}, "values": {"plasma_frequency_eV": 3.7, "rms_fermi_velocity_1e5_m_per_s": 3.19, "resistivity_times_mean_free_path_1e-16_ohm_m2": 12.6, "lowest_plasma_frequency_eV": 3.43, "highest_plasma_frequency_eV": 4.06, "resistivity_times_mean_free_path_along_best_axis_1e-16_ohm_m2": 11.1, "resistivity_times_mean_free_path_along_worst_axis_1e-16_ohm_m2": 14.2}, "ground_state": {"method": "r²SCAN", "program": "dft", "energy_above_hull_meV_per_atom": 46, "magnetic_order": "antiferromagnetic", "kind_of_order_is_decided_in_this_method": false}, "notes_on_the_results": {"notes": ["The plasma frequency is 4.06 eV along c, 3.59 along a and 3.43 along b, with a root mean square of 3.70. On their own k-mesh, these sums have 0.56 states per eV and atom at the Fermi level.", "The resistivity times λ is 11.1 × 10⁻¹⁶ Ω m² along c, 12.8 along a and 14.2 along b, with a harmonic mean of 12.6.", "The remaining notes are on the crystal's structure and ground state.", "The magnetic order is undecided, since the lowest states are too close to rank with confidence. DFT often gives a metal weak moments that the real one lacks, so this one's may not be real."]}, "run_times": {"this_property": ["r²SCAN single point with band energies, 73 runs (28 atoms, 288 k-points, spin-polarised): from 47 s (bands at 56 k-points) to 2.5 min (bands at 386 k-points) on 16 vCPUs, summing to 1.8 h.", "BoltzTraP2, band interpolation and Boltzmann transport, 5 runs (28 atoms, 26 bands): from 4 s (56 irreducible k-points) to 38 s (2,136 irreducible k-points) on 4 vCPUs (AMD EPYC), summing to 65 s.", "BoltzTraP2, band interpolation and Boltzmann transport, 2 runs (28 atoms, 26 bands): 2.0 min (5,610 irreducible k-points) and 26 min (15,444 irreducible k-points) on 32 vCPUs (AMD EPYC).", "Together these used 44 vCPU-hours."]}}